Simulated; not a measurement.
{"formula": "GeSe", "space_group": "Pnma", "property": "relaxed structure and ground state", "method": {"name": "r²SCANh", "program": "dft", "in_general": "The crystal is relaxed with density functional theory in a plane-wave PAW code, using r²SCANh, a hybrid of r²SCAN with a tenth of exact exchange, with spin. DFT starts from a learned potential's guess (PET-MAD or PET-OMat) where that lies near the starting structure, and from the starting structure too where the guess goes far. A few collinear magnetic orders are tried wherever a moment survives, and the relaxation keeps the starting symmetry unless such an order lowers it. All this is at 0 K, for perfectly ordered crystals, without zero-point energy, spin–orbit coupling, a Hubbard U or long-range dispersion forces. Here r²SCAN relaxes each crystal first and searches its magnetic orders. r²SCANh then relaxes it again on a coarser k-mesh, and its energy is corrected to the usual mesh by the change that r²SCAN shows between the two. That leaves an error of about 2 meV per atom in an insulator, and up to 20 in a metal. Where both functionals give a crystal no moments and a gap of over 0.15 eV, and r²SCAN shows that the coarser mesh displaces its structure, that is corrected in the same way."}, "values": {"volume_Å3_per_atom": 24.7, "density_g_per_cm3": 5.1, "formation_energy_eV_per_atom": -0.199, "band_gap_eV": 1.53, "least_direct_gap_eV": 1.53, "magnetic_order": "none"}, "structure": {"cell": {"a": 11.236, "b": 3.788, "c": 4.642}, "sites": [["Ge", "4c", 0.1299, 0.25, 0.1163], ["Se", "4c", 0.3498, 0.25, 0.9824]], "relaxed_in": "r²SCANh", "starting_structure": "a measured one from the Crystallography Open Database", "before_relaxation": {"space_group": "Pnma", "cell": {"a": 10.79, "b": 3.82, "c": 4.38}, "sites": [["Ge", "4c", 0.121, 0.25, 0.106], ["Se", "4c", 0.352, 0.25, 0.997]]}}, "measured": ["Measured at an unlisted temperature: a = 10.790 Å, b = 3.820 Å and c = 4.380 Å (Okazaki, Journal of the Physical Society of Japan 13, 1151, 1958; COD 1528768). The relaxed volume is 9.4% larger. In the measured cell, the relaxed fractional coordinates put every atom within 0.11 Å of its measured place."], "notes_on_the_results": {"notes": ["Relaxed GeSe: space group Pnma, 8 atoms in the primitive cell, 24.70 Å³ per atom, 5.10 g/cm³", "Neighbours: Ge has 3 Se (1 at 2.55 and 2 at 2.56 Å) [GeSe₃ trigonal pyramid]. Se has 3 Ge (1 at 2.55 and 2 at 2.56 Å). The shortest Ge–Ge distance is 3.64 Å.", "The strongest bonds, judged by their lengths, form layers, and the shortest contact between those is Ge–Ge at 3.64 Å.", "Formation energy: −0.199 eV per atom, from Ge (space group Fd-3m) and trigonal Se (space group P3_121).", "Magnetism: no moments.", "r²SCAN had relaxed the crystal to 24.78 Å³ per atom.", "Band gap (r²SCANh): 1.53 eV, direct, at Γ. On this structure r²SCAN's gap is 1.10 eV, and direct."]}, "run_times": {"this_calculation": ["r²SCAN single point, 3 runs (8 atoms): from 13 s (24 k-points) to 42 s (50 k-points, spin-polarised) on 4 vCPUs (Intel Xeon), summing to 86 s.", "r²SCAN relaxation (8 atoms, 50 k-points, 9 steps): 81 s on 4 vCPUs (Intel Xeon).", "r²SCAN relaxation (8 atoms, 210 k-points, 7 steps): 47 s on 16 vCPUs (AMD EPYC).", "r²SCANh relaxation (8 atoms, 24 k-points, 6 steps): 2.2 min on 16 vCPUs (AMD EPYC).", "r²SCAN single point with band energies, 2 runs (8 atoms, 50 k-points): 23 s (bands at 22 k-points) and 36 s (bands at 90 k-points) on 4 vCPUs (Intel Xeon).", "r²SCANh single point with band energies (8 atoms, 72 k-points, bands at 4 k-points): 64 s on 16 vCPUs (AMD EPYC).", "Together these used 79 vCPU-minutes."]}}